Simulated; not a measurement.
{"formula": "PtTe2F", "space_group": "C2/m", "property": "band gap under pressure", "method": {"name": "r²SCAN+rVV10, from cells of slightly less and more volume with the shape and atoms relaxed, at 0 K", "program": "dft", "known_error": "In our tests of r²SCAN on nine mostly stiff crystals without moments, the gap's dE/d ln V was on average 1.0 eV from the measured one and its dE/dP 7 meV per GPa, though a soft crystal's error per GPa can be many times that."}, "notes": ["Its molecules, chains or layers are only weakly bound to one another, so the modulus, and any slope per GPa, is rough.", "The remaining notes are on the crystal's structure and ground state.", "The ground state's two gaps alone don't show whether spin–orbit coupling has inverted the bands.", "Without spin–orbit coupling, a narrow gap in r²SCAN+rVV10 of a compound of Sb, Te, Hg or Tl can be too wide as well as too narrow.", "With spin–orbit coupling a gap in r²SCAN+rVV10 is usually too narrow, unless the bands are inverted, so it needn't be nearer the real one than the gap without."], "caution": "Some of these results are doubtful; see the notes after them.", "values": {"gap_slope_with_pressure_meV_per_GPa": -138, "gap_slope_with_log_volume_eV": 4.25, "least_direct_gap_slope_with_log_volume_eV": 5.88, "hydrostatic_bulk_modulus_GPa": 30.9}, "structure": {"cell": {"a": 13.099, "b": 3.953, "c": 7.164, "beta": 103.14}, "sites": [["Pt", "2a", 0, 0, 0], ["Pt", "2d", 0, 0.5, 0.5], ["Te", "4i", 0.1018, 0, 0.3736], ["Te", "4i", 0.3902, 0, 0.1065], ["F", "4i", 0.2744, 0, 0.8606]], "relaxed_in": "r²SCAN+rVV10", "starting_structure": "a calculated one from the Alexandria database"}, "ground_state": {"method": "r²SCAN+rVV10", "program": "dft", "energy_above_hull_meV_per_atom": 94, "band_gap_eV": 0.34, "band_gap_with_spin_orbit_eV": 0.15, "magnetic_order": "none"}, "notes_on_the_results": {"notes": ["With 1% less and more volume (steps of 0.01 in ln V), and the shape and atoms relaxed, the pressure changes by +0.32 and −0.30 GPa, which is a bulk modulus of 30.9 GPa. Each 1% of volume changes a by 0.49%, b by 0.04% and c by 0.27%, and the angles too.", "The r²SCAN+rVV10 gap changes by −41 meV when squeezed and by +44 meV when stretched, so dE/d ln V is 4.25 eV and dE/dP is −137.6 meV per GPa.", "The least direct gap changes by −57 meV when squeezed and by +60 meV when stretched, so its dE/d ln V is 5.88 eV and its dE/dP is −190.0 meV per GPa.", "Spin–orbit coupling more than halves the gap in r²SCAN+rVV10, so these values, which leave it out, may be far off."]}, "run_times": {"this_property": ["r²SCAN+rVV10 relaxation in a fixed cell, 7 runs (8 atoms, 225 k-points): from 9 s (1 step) to 30 s (5 steps) on 16 vCPUs, summing to 1.8 min.", "r²SCAN+rVV10 single point with band energies, 2 runs (8 atoms, 128 k-points, bands at 65 k-points): 8 to 15 s each on 16 vCPUs (Intel Xeon).", "r²SCAN+rVV10 single point with band energies (8 atoms, 128 k-points, bands at 58 k-points): 14 s on 4 vCPUs (Intel Xeon).", "Together these used 36 vCPU-minutes."]}}